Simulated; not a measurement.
{"formula": "BaGa2SnSe6", "space_group": "C2/c", "property": "effective masses", "method": {"name": "r²SCAN+rVV10 without spin–orbit coupling or phonons, as the bare bands' conductivity masses, averaged over each edge's carriers at 300 K", "program": "The DFT code and BoltzTraP2 26.3.1", "known_error": "In our tests against HSE06 with spin–orbit coupling, r²SCAN's mean masses were 8% off for the electrons of 12 semiconductors and 13% off for the holes of nine, which were mostly too light."}, "notes": ["A carrier's mass is the harmonic mean over directions.", "The distance to the next band is the least at one k-point, among the states within 0.1 eV of the edge.", "Spin–orbit coupling on its heavy atoms can change the masses markedly."], "caution": "The crystal's structure or ground state is in some doubt; see the notes after the results.", "structure": {"cell": {"a": 13.845, "b": 12.475, "c": 7.22, "beta": 113.2}, "sites": [["Ba", "4e", 0, 0.1745, 0.25], ["Ga", "8f", 0.2157, 0.0868, 0.8129], ["Sn", "4e", 0, 0.6598, 0.25], ["Se", "8f", 0.1002, 0.4133, 0.1117], ["Se", "8f", 0.1313, 0.0348, 0.0278], ["Se", "8f", 0.1564, 0.2654, 0.6842]], "relaxed_in": "r²SCAN+rVV10", "starting_structure": "a calculated one from the Alexandria database"}, "values": {"electron_mass_mₑ": 0.34, "electron_masses_by_direction_mₑ": {"at 6° from the normal to the bc plane": 0.26, "at 6° from c": 0.38, "along b": 0.42}, "electron_density_of_states_mass_mₑ": 0.31, "effective_density_of_conduction_states_at_300_K_per_cm3": 4.4e+18, "conduction_bottom_at": "Γ", "distance_to_the_next_conduction_band_eV": 0.98, "hole_mass_mₑ": 1.1, "hole_masses_by_direction_mₑ": {"at 10° from the normal to the bc plane": 0.65, "at 10° from c": 1.6, "along b": 1.6}, "hole_density_of_states_mass_mₑ": 1.4, "effective_density_of_valence_states_at_300_K_per_cm3": 4e+19, "valence_top_at": "Γ", "distance_to_the_next_valence_band_eV": 0.0}, "ground_state": {"method": "r²SCAN+rVV10", "program": "dft", "energy_above_hull_meV_per_atom": 91, "magnetic_order": "none"}, "notes_on_the_results": {"notes": ["The remaining notes are on the crystal's structure and ground state.", "At its size, the gap in r²SCAN+rVV10 is typically 20 to 40% too narrow, by our tests, and can be under half the real one."]}, "run_times": {"this_property": ["r²SCAN+rVV10 single point with band energies, 6 runs (20 atoms, 18 k-points): from 20 s (bands at 35 k-points) to 2.1 min (bands at 320 k-points) on 16 vCPUs (Intel Xeon), summing to 6.9 min.", "BoltzTraP2, band interpolation and Boltzmann transport (20 atoms, 5 bands, 671 irreducible k-points): 19 s on 4 vCPUs (AMD EPYC).", "Together these used 1.9 vCPU-hours."]}}